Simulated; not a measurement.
{"title": "Electromigration: the electrons' wind on Lu as it jumps into a vacancy of Al3Lu", "method": "Plane-wave PAW DFT, at 570 eV with a Fermi–Dirac smearing of 0.1 eV and no spin–orbit coupling, in a cell of 128 sites at the cold lattice. r²SCAN relaxed this named jump's ends, from shaken starts, and its path, by a nudged elastic band of five images that also tried three routes to the side, and searched its start and top for lower electronic states. Other routes through the crystal weren't searched here. On a spline through that band, and with no further relaxation, 29 images gave self-consistent Hamiltonians on 4×4×4 k-points, which the program projected on s, p and d orbitals on 2×2×2. The highest energy is that of a parabola through the top three. The wind is from our own script, and not from that program. It sets each Hamiltonian into the infinite crystal, solves for the scattered waves at the Fermi level (broadened by 0.06 eV) to all orders, fills them as a current would with one relaxation time for all, and sums their work on the atom and its yielding neighbours. Between images it interpolates the Hamiltonians by a cubic, and takes more points of that wherever the force peaks. PBEsol, RPBE and LAK take the same path, scaled to each one's own volume of the crystal, and start from the same spin state. This is a jump in the bulk, whereas atoms in a thin line mostly move along its boundaries and faces. LAK's energies aren't given.", "our tests": "From cells of 64 sites to ones of 108 or 125, r²SCAN's K changed by 1 to 11% for the own atoms of Al, Cu and Mo, by 9 µΩ·cm (over half of a value near zero) for Rh's, and by 40% for Ni in NiAl. From about 100 sites to twice as many, it changed by 7% for that jump and by 4% for one of Al in CuAl2. Twice as many images changed it by 2% or less for Mn in Cu and Nb in Al3Nb, by 3 and 12 µΩ·cm (17% and nearly all, of values near zero) for Ir in IrAl and Rh in RhSi, and by 6 to 48% for Co in Cu, Rh, Ir, W and Co2Si, whose electronic state seems to switch on the way. A band of 11 images changed it by at most 5% in five crooked jumps, and twice the broadening raised Mo's by 11%. On unrelaxed jumps in PBEsol, a rough second route through the program's own linear response gave the force at the top within about 15% in Cu and Al and 35% in Mo. The single relaxation time is untested, and matters most where electrons and holes nearly cancel.", "lab check": "This method missed its lab check. Against 14 firmly measured effective charges times resistivities, nearly all in noble or simple metals, the main method had the wrong sign in 1 (sodium, whose cold cell distorted), and erred by a factor of 1.7 on average, with a wrong sign counted as tenfold. Against 14 less certain ones it had the wrong sign in 4, and the factor was 3.3. In transition metals its sign was wrong in 3 of 4. Most measurements include the direct force, and laboratories differ severalfold. We found none for Ru, Mo, Rh, Ir, W or a compound.", "host": {"formula": "Al3Lu", "structure": "L12", "space group": "Pm-3m (221)", "a, b and c in r²SCAN, Å": [4.161, 4.161, 4.161]}, "jump": {"sites": "from the Lu site to another", "length, Å": 4.16, "in units of a, b and c": [1.0, 0.0, 0.0], "its path, in r²SCAN": "With its copies this jump leads through the whole crystal. The path bends 1.4 Å off the straight line."}, "result": {"about": "K is the current's work over the whole jump, divided by the jump's length, the charge e and the current density. It's negative where the atom is pushed along the electrons' flow, towards the anode, and K over the metal's resistivity is the wind's part of this jump's effective charge Z*. The field's direct force isn't in it. An element's measured Z* combines all the jumps that carry it through the crystal, and a solute's also has the flow of vacancies around it.", "the wind's coefficient K, in µΩ·cm, for a current along the jump": {"r²SCAN": -221, "PBEsol": -232, "RPBE": -211, "LAK": -208}, "K with the Fermi level 0.05 eV lower and higher, in r²SCAN": [-215, -225], "direction": "As calculated, with the current along the jump, the wind pushes it along the electrons' flow in each method, and their range is 11% of their mean. K's real sign may be the opposite, since this method often had the wrong sign against the few, uncertain measurements in transition metals. This record's doubts may reach the sign too.", "the size of its mean force at 10 MA/cm², in r²SCAN, eV/µm": 0.22, "the highest energy over the start, with no current, eV": {"r²SCAN": 4.44, "PBEsol": 4.58, "RPBE": 3.73}, "rates": {"about": "The common logarithm of (kT/h) exp(−E/kT), per second, for this jump once the vacancy is there, with the highest energy as E. The prefactor is assumed, so it may be a power of ten or two off. In our tests, larger cells changed such barriers by up to 7%, or by up to about 2.5 powers of ten at 105 °C.", "105 °C": {"r²SCAN": -46.3, "PBEsol": -48.1, "RPBE": -36.8}, "400 °C": {"r²SCAN": -20.1, "PBEsol": -21.1, "RPBE": -14.8}}}, "along the path, in r²SCAN": {"the atom's progress along the jump at each image, Å": [-0.01, -0.05, -0.08, -0.09, -0.07, -0.02, 0.09, 0.25, 0.45, 0.69, 0.95, 1.23, 1.52, 1.82, 2.12, 2.42, 2.72, 3.02, 3.31, 3.57, 3.79, 3.94, 4.04, 4.1, 4.13, 4.15, 4.16, 4.16, 4.17], "energy at each image, eV": [0.0, 0.31, 0.97, 1.6, 1.97, 2.11, 2.22, 2.55, 3.16, 3.82, 4.26, 4.42, 4.44, 4.43, 4.43, 4.43, 4.44, 4.4, 4.13, 3.56, 2.94, 2.52, 2.27, 2.03, 1.68, 1.22, 0.68, 0.21, 0.0], "K in each stretch between images, µΩ·cm (none where the atom advances under 0.08 Å, though the work there counts in the whole)": [null, null, null, null, null, 24, -46, -169, -336, -439, -400, -288, -203, -174, -175, -214, -314, -412, -375, -217, -98, -66, null, null, null, null, null, null], "its nearest atoms in r²SCAN, Å": {"at the start": ["4 Al at 2.93", "4 Al at 2.94", "4 Al at 2.95"], "at the top": ["1 Al at 2.76", "1 Al at 2.82", "1 Al at 2.83", "1 Al at 2.86", "1 Al at 2.96", "1 Al at 3.23", "1 Lu at 3.28"]}, "the whole defect's resistivity, µΩ·cm per at.%": {"by our script, with Ziman's formula, along the jump": {"at the start": 14.7, "at the middle image": 41.2}, "at the start, as a mean over directions": {"by that formula": 14.8, "by the program's own solver, in r²SCAN": 12.4}}}, "series": ["The electrons' wind on the host atoms in conductors for wiring"], "structures, in r²SCAN": {"crystal": {"primitive vectors, Å": [[4.1607, 0.0, 0.0], [0.0, 4.1607, 0.0], [0.0, 0.0, 4.1607]], "atoms, Å": ["Lu 0 0 0", "Al 0 2.0803 2.0803", "Al 2.0803 2.0803 0", "Al 2.0803 0 2.0803"], "supercell, in primitive vectors": [[2, 2, 2], [-2, 2, -2], [-2, -2, 2]]}, "the jump's two sites, Å": [[0.0, 0.0, 0.0], [4.1607, 0.0, 0.0]], "the atom and its nearest at the start, from its first site": ["Lu -0.008 0 0.001", "Al 0.012 -2.073 -2.073", "Al 0.011 2.073 2.073", "Al 0.012 -2.073 2.073", "Al 0.011 2.074 -2.073", "Al -2.076 2.083 0", "Al -2.076 0 2.084", "Al -2.076 -2.083 0.001", "Al -2.076 0.001 -2.083", "Al 2.151 2.011 0", "Al 2.153 -0.001 2.01", "Al 2.152 -2.01 0.001", "Al 2.151 0 -2.011", "Lu -4.159 0 0", "Lu 0.008 0 4.155", "Lu 0.007 4.155 0.001", "Lu 0.008 -4.155 0", "Lu 0.007 0 -4.155"], "the atom and its nearest at the top, from its first site": ["Lu 1.401 0.068 1.237", "Al 2.212 2.271 -0.21", "Al -0.167 2.226 2.16", "Al 2.224 -2.095 -0.4", "Al 2.049 -2.554 2.174", "Al -0.476 -2.049 2.099", "Al 2.135 0.074 -1.911", "Lu -0.029 -0.013 4.185", "Al 4.048 1.991 1.919", "Al 2.041 2.071 4.017", "Al -2.008 0.1 1.992", "Al 4.49 -1.922 1.891", "Lu 4.092 -0.029 4.1", "Al 0.012 2.006 -1.984", "Al 2.049 -2.04 4.687", "Al -0.019 -1.995 -2.006", "Al -2.008 2.036 -0.02", "Al -2.047 -2.017 -0.066", "Al 2.085 4.189 2.07", "Lu -0.006 4.193 -0.009", "Lu 0.083 -4.142 0.081"]}, "notes_on_the_results": {"doubts": ["Another atom moves 2.6 Å from its site on the way."]}, "run_times": ["r²SCAN relaxation of the perfect crystal (4 atoms): 10 s on 8 vCPUs (AMD EPYC).", "r²SCAN relaxations and nudged elastic band in the DFT code, in which at least one calculation stopped for want of memory (127 atoms): 11,599 s on 16 vCPUs (Intel Xeon 6975P-C).", "r²SCAN relaxations and nudged elastic band in the DFT code (127 atoms): 298 s on one H100.", "r²SCAN single points along a jump, with their models in local orbitals, in the DFT code (127 atoms): 22,232 s on 32 vCPUs (AMD EPYC 9755).", "PBEsol stresses of the perfect crystal, for its volume, in the DFT code (4 atoms): 12 s on 8 vCPUs (AMD EPYC).", "PBEsol single points along a jump, with their models in local orbitals, in the DFT code (127 atoms): 15,200 s on 32 vCPUs (Intel Xeon).", "RPBE stresses of the perfect crystal, for its volume, in the DFT code (4 atoms): 13 s on 8 vCPUs (AMD EPYC).", "RPBE single points along a jump, with their models in local orbitals, in the DFT code (127 atoms): 21,683 s on 32 vCPUs (AMD EPYC 9755).", "LAK stresses of the perfect crystal, for its volume, in the DFT code (4 atoms): 23 s on 8 vCPUs (Intel Xeon).", "LAK single points along a jump, with their models in local orbitals, in the DFT code (127 atoms): 14,670 s on 32 vCPUs (Intel Xeon).", "r²SCAN residual resistivity in the DFT code (127 atoms): 232 s on 16 vCPUs (Intel Xeon 6975P-C)."]}